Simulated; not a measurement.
{"conductor": "Ir (fcc)", "boundary": "Σ41 (540)[001] symmetric tilt boundary", "disorientation_deg": 12.7, "series": ["The resistance of grain boundaries in Ir (fcc): symmetric tilt about [001]", "The resistance of the Σ41 (540)[001] symmetric tilt boundary in cubic conductors"], "method": "Landauer transmission at zero bias between two semi-infinite perfect crystals, from plane-wave PAW DFT in our DFT code, in r²SCAN, PBEsol, LAK (the meta-GGA of Lebeda, Aschebrock and Kümmel) and PBEsol+SOC (with spin–orbit coupling), all on one structure. The junction's potential comes from a slab of 359 atoms, with about 15 Å or more of each crystal, k-points that span 38 Å or more, a Gaussian smearing of 0.1 eV and no search for lower electronic states. Each crystal's potential comes from a bulk run of its own. The plane waves fade out smoothly around 570 eV in r²SCAN, 330 eV in PBEsol, 570 eV in LAK and 330 eV in PBEsol+SOC. The conductance per area, G, is averaged over the electrons' energies at 300 K, with the atoms at rest, and is summed over 212 inequivalent k-points in r²SCAN, which the program refined. With G₁ and G₂ the perfect crystals' ballistic conductances, the specific resistance is 1/G − (1/G₁ + 1/G₂)/2, a formula that takes the arriving electrons' directions to be randomised. 1 fΩ m² is 10⁻¹⁵ Ω m². In r²SCAN, PBEsol, LAK and PBEsol+SOC we left out the program's second self-consistent run, at 300 K and on refined k-points.", "structure_found_by": "The clean boundary is flat, ordered and at 0 K. 2,377 trials on interatomic potentials, ranked by the learned potential PET-MAD, proposed its forms. r²SCAN relaxed the best in a periodic bicrystal, whose boundaries are about 12 Å apart, and this is the lowest that ended soundly, or the simplest that ties with it. It was then set between two perfect crystals at r²SCAN's lattice, which were held at the offset of that bicrystal's grains, and r²SCAN relaxed the 24 Å between them again, in a slab with about 7 Å or more of each.", "tests": "On 15 ordered grain boundaries in 11 conductors, 25 Å of each crystal in the slab changed the resistance by at most 0.5%. Relaxing a region about 10 Å thicker around each of those boundaries changed its resistance by at most 2%. As a second code, SIESTA with TBtrans repeated 200 of our smaller ordered boundaries in PBEsol, on the same structures and by the same formula. Of those, 95 had a guest, and 183 were drawn at random. It gave no result on 2 more. Our DFT code's whole resistance differed from SIESTA's by a median 1.3%, and by at most 20%.", "lab_check": "This method missed its lab check. As a share of what measured polycrystals show for each boundary crossed, which is itself uncertain by up to twofold, the median resistance of clean coincidence boundaries was about 90% in Al, 20% in Cu and 20% in Ni. Against less certain measurements it was about 50% in Au and 80% in Mo. Aluminium's coherent twin resisted 9 times as much as in its one measurement, in each of two programs. Earlier studies by this method missed too, as real boundaries in bulk metals resisted more than the calculated ones.", "doubts": ["Some of these results are doubtful; see the notes after them."], "results": {"r²SCAN": {"specific_resistance_fOhm_m2": 0.311, "conductance_per_fOhm_m2": 1.243, "perfect_crystal's_ballistic_conductance_per_fOhm_m2": 2.03, "percent_of_channels_reflected": 38.6, "program's_estimate_of_the_k_sum's_error_in_the_conductance_percent": 0.9}, "PBEsol": {"specific_resistance_fOhm_m2": 0.307, "conductance_per_fOhm_m2": 1.255, "perfect_crystal's_ballistic_conductance_per_fOhm_m2": 2.04, "percent_of_channels_reflected": 38.5, "program's_estimate_of_the_k_sum's_error_in_the_conductance_percent": 0.9}, "LAK": {"specific_resistance_fOhm_m2": 0.322, "conductance_per_fOhm_m2": 1.215, "perfect_crystal's_ballistic_conductance_per_fOhm_m2": 2.0, "percent_of_channels_reflected": 39.1, "program's_estimate_of_the_k_sum's_error_in_the_conductance_percent": 0.9}, "PBEsol+SOC": {"specific_resistance_fOhm_m2": 0.339, "conductance_per_fOhm_m2": 1.168, "perfect_crystal's_ballistic_conductance_per_fOhm_m2": 1.93, "percent_of_channels_reflected": 39.6, "program's_estimate_of_the_k_sum's_error_in_the_conductance_percent": 0.9}}, "range_across_methods_as_percent_of_their_mean": 10.1, "resistivity_that_one_such_boundary_across_a_line_every_10_nm_would_add_uOhm_cm": {"r²SCAN": 3.11, "PBEsol": 3.07, "LAK": 3.22, "PBEsol+SOC": 3.39}, "copper_calculated_likewise": {"boundary": "Σ41 (540)[001] symmetric tilt boundary", "specific_resistance_fOhm_m2": {"r²SCAN": 0.0577, "PBEsol": 0.0576, "LAK": 0.0593}, "this_boundary's_over_that": {"r²SCAN": 5.4, "PBEsol": 5.3, "LAK": 5.4}}, "the_boundary": {"about": "In r²SCAN, for the clean boundary in the periodic bicrystal. A bond joins atoms within 3.28 Å. An atom is disturbed if its neighbours lie, as a root mean square, over a tenth of the shortest bond from their places in either grain.", "lattice_constants_A": [3.845, 3.845, 3.845], "energy_J_m2": 1.605, "excess_volume_A3_per_A2": 0.29, "repeat's_area_A2": 94.7, "the_boundary's_plane_is": "no mirror or glide plane", "disturbed_atoms_per_nm2": 23.2, "net_bonds_missing_per_nm2": 16.9, "shortest_distances_A": {"bicrystal": {"Ir–Ir": 2.39}, "bulk": {"Ir–Ir": 2.72}}}, "its_electrons": {"method": "r²SCAN", "percent_reflected_at_0.15_eV_below_the_Fermi_level_at_it_and_0.15_eV_above": [39, 39, 38], "least_and_most_Bader_charge_e": {"between_the_crystals": {"Ir": [-0.04, 0.04]}, "in_the_lower_crystal": {"Ir": 0.0}}}, "structure": {"repeat_in_the_plane_A": [[7.69, 0.0, 0.0], [-1.9225, 12.3099, 0.0]], "lower_crystal": {"fills_the_heights_below_A": 0.09, "vectors_A": [[-3.845, 0.0, 0.0], [1.9225, -12.3099, 0.0], [0.0, 2.7022, 0.3002]], "atoms_A": [["Ir", 1.928, 12.309, 5.944]]}, "atoms_between_A": [["Ir", 1.927, 10.215, 0.233], ["Ir", 5.772, 10.215, 0.233], ["Ir", 3.85, 0.605, 0.538], ["Ir", 0.005, 0.604, 0.541], ["Ir", 3.849, 3.296, 0.848], ["Ir", 0.005, 3.296, 0.847], ["Ir", 3.85, 5.994, 1.132], ["Ir", 0.005, 5.995, 1.131], ["Ir", 3.85, 8.701, 1.43], ["Ir", 0.004, 8.702, 1.431], ["Ir", 3.85, 11.411, 1.739], ["Ir", 0.005, 11.411, 1.738], ["Ir", 5.772, 1.798, 2.051], ["Ir", 1.927, 1.797, 2.053], ["Ir", 5.772, 4.491, 2.349], ["Ir", 1.927, 4.491, 2.35], ["Ir", 5.772, 7.196, 2.628], ["Ir", 1.927, 7.196, 2.628], ["Ir", 5.771, 9.914, 2.919], ["Ir", 1.927, 9.915, 2.917], ["Ir", 0.004, 0.308, 3.256], ["Ir", 3.85, 0.308, 3.242], ["Ir", 0.005, 2.998, 3.563], ["Ir", 3.849, 2.997, 3.566], ["Ir", 0.004, 5.69, 3.837], ["Ir", 3.848, 5.691, 3.835], ["Ir", 0.003, 8.402, 4.115], ["Ir", 3.851, 8.402, 4.116], ["Ir", 0.008, 11.12, 4.439], ["Ir", 3.845, 11.119, 4.445], ["Ir", 1.928, 1.506, 4.78], ["Ir", 5.769, 1.507, 4.776], ["Ir", 1.924, 4.186, 5.071], ["Ir", 5.772, 4.186, 5.071], ["Ir", 1.928, 6.885, 5.324], ["Ir", 5.771, 6.883, 5.324], ["Ir", 1.927, 9.61, 5.584], ["Ir", 5.772, 9.612, 5.588], ["Ir", 3.849, 0.016, 5.966], ["Ir", 0.004, 0.015, 5.951], ["Ir", 3.848, 2.692, 6.295], ["Ir", 0.004, 2.694, 6.303], ["Ir", 3.847, 5.375, 6.543], ["Ir", 0.003, 5.373, 6.543], ["Ir", 0.004, 8.096, 6.774], ["Ir", 3.852, 8.097, 6.775], ["Ir", 0.002, 10.832, 7.114], ["Ir", 3.851, 10.828, 7.126], ["Ir", 1.918, 1.217, 7.512], ["Ir", 5.778, 1.216, 7.505], ["Ir", 1.923, 3.883, 7.803], ["Ir", 5.767, 3.881, 7.804], ["Ir", 1.924, 6.574, 8.01], ["Ir", 5.773, 6.579, 8.009], ["Ir", 1.928, 9.324, 8.222], ["Ir", 5.774, 9.348, 8.236], ["Ir", 5.77, 12.038, 8.654], ["Ir", 1.926, 12.045, 8.657], ["Ir", 3.842, 2.4, 9.061], ["Ir", 0.005, 2.361, 9.126], ["Ir", 0.0, 5.063, 9.279], ["Ir", 3.844, 5.065, 9.286], ["Ir", 3.853, 7.818, 9.414], ["Ir", 0.001, 7.812, 9.413], ["Ir", 0.042, 10.524, 9.762], ["Ir", 3.829, 10.543, 9.806], ["Ir", 5.748, 0.9, 10.248], ["Ir", 1.929, 0.88, 10.293], ["Ir", 5.756, 3.583, 10.603], ["Ir", 1.931, 3.559, 10.607], ["Ir", 5.767, 6.316, 10.679], ["Ir", 1.925, 6.302, 10.682], ["Ir", 1.931, 8.972, 10.78], ["Ir", 5.774, 9.019, 10.783], ["Ir", 1.938, 11.636, 11.346], ["Ir", -0.012, 2.128, 11.968], ["Ir", 3.846, 7.62, 12.018], ["Ir", 0.001, 7.605, 12.017], ["Ir", -0.003, 4.89, 12.018], ["Ir", 3.842, 4.898, 12.019], ["Ir", 3.842, 2.09, 12.075], ["Ir", -0.692, 11.302, 12.073], ["Ir", 4.639, 11.538, 12.078], ["Ir", 1.917, 9.04, 13.244], ["Ir", 5.762, 9.067, 13.24], ["Ir", 5.765, 6.325, 13.367], ["Ir", 1.922, 6.321, 13.366], ["Ir", 1.92, 3.568, 13.423], ["Ir", 5.755, 3.578, 13.427], ["Ir", 1.92, 0.879, 13.778], ["Ir", 5.741, 0.902, 13.814], ["Ir", 3.805, 10.53, 14.288], ["Ir", 0.034, 10.508, 14.335], ["Ir", 3.839, 7.828, 14.616], ["Ir", -0.003, 7.823, 14.619], ["Ir", -0.005, 5.067, 14.76], ["Ir", 3.839, 5.067, 14.761], ["Ir", -0.003, 2.366, 14.951], ["Ir", 3.831, 2.379, 14.96], ["Ir", 1.915, 12.04, 15.368], ["Ir", 5.761, 12.046, 15.38], ["Ir", 1.922, 9.341, 15.812], ["Ir", 5.76, 9.342, 15.813], ["Ir", 5.76, 6.58, 16.025], ["Ir", 1.919, 6.581, 16.03], ["Ir", 5.769, 3.872, 16.219], ["Ir", 1.906, 3.876, 16.223], ["Ir", 1.917, 1.213, 16.533], ["Ir", 5.761, 1.214, 16.542], ["Ir", 3.838, 10.835, 16.93], ["Ir", -0.003, 10.836, 16.946], ["Ir", 3.85, 8.1, 17.26], ["Ir", -0.016, 8.104, 17.26], ["Ir", -0.005, 5.38, 17.496], ["Ir", 3.837, 5.381, 17.499], ["Ir", 3.839, 2.695, 17.74], ["Ir", -0.006, 2.698, 17.753], ["Ir", -0.006, 0.018, 18.083], ["Ir", 3.84, 0.019, 18.094], ["Ir", 1.917, 9.611, 18.46], ["Ir", 5.761, 9.616, 18.461], ["Ir", 1.915, 6.889, 18.72], ["Ir", 5.765, 6.886, 18.724], ["Ir", 1.916, 4.187, 18.969], ["Ir", 5.761, 4.185, 18.97], ["Ir", 1.917, 1.509, 19.267], ["Ir", 5.761, 1.51, 19.271], ["Ir", -0.005, 11.12, 19.616], ["Ir", 3.838, 11.12, 19.609], ["Ir", -0.006, 8.401, 19.924], ["Ir", 3.839, 8.4, 19.924], ["Ir", -0.008, 5.691, 20.2], ["Ir", 3.841, 5.689, 20.197], ["Ir", -0.005, 2.999, 20.48], ["Ir", 3.839, 3.0, 20.481], ["Ir", -0.006, 0.309, 20.787], ["Ir", 3.839, 0.31, 20.789], ["Ir", 5.761, 9.914, 21.126], ["Ir", 1.917, 9.913, 21.127], ["Ir", 5.763, 7.199, 21.419], ["Ir", 1.916, 7.198, 21.416], ["Ir", 5.761, 4.495, 21.695], ["Ir", 1.918, 4.495, 21.695], ["Ir", 5.762, 1.802, 21.994], ["Ir", 1.917, 1.802, 21.993], ["Ir", 3.84, 11.414, 22.31], ["Ir", -0.006, 11.414, 22.311], ["Ir", 3.84, 8.7, 22.611], ["Ir", -0.005, 8.701, 22.613], ["Ir", 3.84, 5.993, 22.902], ["Ir", -0.005, 5.993, 22.903], ["Ir", 3.839, 3.299, 23.203], ["Ir", -0.006, 3.298, 23.202], ["Ir", 3.84, 0.602, 23.5], ["Ir", -0.005, 0.602, 23.501], ["Ir", 1.917, 10.211, 23.811], ["Ir", 5.762, 10.211, 23.81], ["Ir", 1.918, 7.507, 24.109], ["Ir", 5.762, 7.508, 24.109]], "upper_crystal": {"fills_the_heights_above_A": 24.254, "vectors_A": [[3.845, 0.0, 0.0], [-1.9225, 12.3099, 0.0], [0.0, -2.7022, 0.3002]], "atoms_A": [["Ir", 3.84, 0.001, 18.099]]}}, "notes_on_the_results": {"doubts": ["In the transmission's longer slab r²SCAN leaves a force of 0.13 eV/Å on a relaxed atom."]}, "run_times": ["r²SCAN relaxation between two leads, in our DFT code (251 atoms): 62 s on one H200.", "transmission in our DFT code, with no result as it passed its time limit, 3 runs: 7,204 s each on one H200.", "r²SCAN transmission in our DFT code, in which at least one calculation stopped for want of memory: 826 s on 32 vCPUs (AMD EPYC).", "r²SCAN transmission in our DFT code (359 atoms): 761 s on one H200.", "PBEsol transmission in our DFT code (359 atoms): 7,183 s on 32 vCPUs (AMD EPYC).", "PBEsol transmission in our DFT code (359 atoms): 559 s on one H200.", "LAK transmission in our DFT code, in which at least one calculation stopped for want of memory: 329 s on 32 vCPUs (AMD EPYC).", "LAK transmission in our DFT code (359 atoms): 749 s on one H200.", "PBEsol+SOC transmission in our DFT code, 2 runs (359 atoms): 2,796 to 3,589 s each on one H200."]}